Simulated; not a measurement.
{"formula": "ZnMoF6", "space_group": "R-3", "property": "quasiparticle band gap", "method": {"name": "G₀W₀ from r²SCAN, without phonons or spin–orbit coupling, but for the values that name the coupling", "program": "VASP 6.6.1", "known_error": "We have no test on such magnets, and in our tests on 16 magnetic insulators of 3d metals, G₀W₀ from r²SCAN missed the measured gap, mostly an optical one, by 0.35 eV on average and by 1.1 at worst, and was usually too narrow. Our tests of G₀W₀ on magnets broadened the response by 0.4 eV, and not by 0.1 as here, and didn't use VASP's spectral method."}, "notes": ["The d orbitals of Mo are filled as in the ground state, but neither r²SCAN nor G₀W₀ has a U.", "Excitations within a partly filled d shell can absorb light far below this gap.", "VASP gives the quasiparticle levels, in the ground state's magnetic order, and our own scripts extrapolate them in k-points and basis and interpolate them between k-points.", "Coordinates of k are in the reciprocal axes of the conventional cell.", "The remaining notes are on the crystal's structure and ground state.", "The gap in r²SCAN+U may be too narrow, but a U on Mo or W can also open a gap in a crystal that is really a metal.", "r²SCAN+U can choose the wrong magnetic order, or give one to a crystal that really has none."], "caution": "Some of these results are doubtful; see the notes after them.", "structure": {"cell": {"a": 5.077, "c": 14.115}, "sites": [["Zn", "3a", 0, 0, 0], ["Mo", "3b", 0, 0, 0.5], ["F", "18f", 0.0075, 0.3733, 0.2498]], "relaxed_in": "r²SCAN+U (U = 2.7 eV on Mo)", "starting_structure": "a calculated one from the Materials Project"}, "values": {"band_gap_eV": 3.33, "gap_type": "direct, or nearly so", "valence_top_at": "zone-boundary point k = (0.5, 0, 0.5)", "conduction_bottom_at": "zone-boundary point k = (0.5, 0, 0.5)", "least_direct_gap_eV": 3.33, "numerical_error_eV": 0.08, "band_gap_with_spin_orbit_eV": 3.27, "band_gap_in_r²SCAN_eV": 0.58, "distance_between_the_two_spins'_valence_tops_eV": 3.93, "distance_between_the_two_spins'_conduction_bottoms_eV": 0.86, "quasiparticle_weight_at_valence_top": 0.7, "quasiparticle_weight_at_conduction_bottom": 0.68}, "ground_state": {"method": "r²SCAN+U", "program": "our DFT code", "energy_above_hull_meV_per_atom": 0, "band_gap_eV": 1.9, "magnetic_order": "ferromagnetic", "kind_of_order_is_decided_in_this_method": false}, "notes_on_the_results": {"notes": ["Both edges belong to the majority spin.", "Other k-points, in another valley or along a flat band, lie so near an edge in energy that whether the gap is direct is too close to tell.", "The valence top of the majority spin lies 3.93 eV above the other spin's, and the conduction bottom of the majority spin lies 0.86 eV below the other spin's. The two bottoms lie 1.14 eV apart in r²SCAN+U and 1.00 eV apart in r²SCAN.", "By their charge within the atoms' spheres, at the nearest k-points that were calculated, the states at the top are 66% Mo d and 20% F p, and those at the bottom 68% Mo d and 17% F p. Those at the other spin's bottom are 70% Mo d and 14% F p. In these runs r²SCAN's own gap is 0.58 eV, and these two states lie 0.63 eV apart in it. The electrons' permittivity ε∞, in the RPA on r²SCAN's orbitals, is 2.6 on the finest mesh. The quasiparticles' weights Z are 0.70 at the top and 0.68 at the bottom.", "Convergence: meshes of 8, 16 and 25 k-points, with the screening and the empty bands cut off at 100 eV, put the two edge states 3.19 eV apart. Extrapolating the mesh changes that by 0.00 eV, and extrapolating the basis by +0.14 eV. These steps are numerical, and only their sum is G₀W₀'s gap. The basis's effect was found on a coarse mesh, with cutoffs of up to 400 eV, and carried to these states by a fit on their orbitals. The gap's numerical error is about ±0.08 eV, mostly from the basis. The error of the conduction bottoms' distance is about ±0.14 eV.", "With spin–orbit coupling and the spins along c, the gap is 3.27 eV and the two spins' conduction bottoms lie 0.91 eV apart. The shifts are those of like states in self-consistent r²SCAN+U, at the edges' k-points and others near them in energy. That run has a U of 4 eV, starts from the collinear filling of the d orbitals, and tries no other.", "The main G₀W₀ runs broaden the response by 0.1 eV, on 512 frequencies, and find the self-energy by VASP's spectral method, with their GW step on an unpatched build. Those for the basis's effect, of which only the differences are used, broaden it by 0.4 eV, on 128, without that method. The numerical error has no term for either broadening, which can leave the gap too wide where the starting gap is narrow.", "The numerical error leaves out that of the integral over frequency in the basis's runs, which is least accurate for empty d levels.", "The remaining notes are on the crystal's structure and ground state.", "The magnetic order is undecided, since the lowest states are too close to rank with confidence.", "The gap depends on the order: in r²SCAN+U and on the same k-points, another state, with opposed spins and no net moment, has a gap that is 0.05 eV wider."]}, "run_times": {"this_property": ["Our DFT code, r²SCAN+U single point with band energies (8 atoms, 8×8×8 k-mesh, bands at 4 k-points, spin-polarised): 21 s on 16 vCPUs (Intel Xeon)."]}}